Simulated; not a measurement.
{"material": "amorphous Ti₀.₉Sc₀.₁O₁.₉₅ on Ge", "family": "amorphous insulators on silicon, germanium and other cubic channels", "design": {"channel": "Ge", "host": "Ti", "guest": "Sc", "share": 0.1, "nitrogen": 0}, "what": "one cell of amorphous Ti₀.₉Sc₀.₁O₁.₉₅", "formula": "Sc4Ti32O70", "method": "Quenched from the melt with the learned potential PET-MAD, which also gave the vibrations, and relaxed with its cell in r²SCAN (our DFT code). The gap with vibrations is from one snapshot, so its difference from the gap at rest is noisy. A gap is at Γ. It passes over one filled level for every 20 anions, and up to as many empty ones that are spread over fewer than ten atoms. The number of empty levels that are passed over is 1 in r²SCAN, 0 in HSE06, and in dielectric-dependent PBE0 0 at rest and 2 in the snapshot. So those four gaps may not all end on the same level. With no empty level passed over in each, and the same filled ones, the gaps would be 3.25, 4.46, 4.94 and 4.58 eV. Our DFT code is version 0.2.0, and VASP is version 6.6.1, in our patched build r10. PET-MAD gives forces in two ways, as the gradient of its energy and by a quicker direct prediction, which needn't agree with it. This cell was quenched with the gradient, and the glasses in the method's own check against measurements with the direct forces. The optical permittivity is from r²SCAN in VASP.", "check_against_measurements": {"summary": "This method failed its check, against internal photoemission from one group on 12 channels and photoemission from seven groups on silicon. Between channels, a change in the insulator's conduction edge over the channel's valence edge was 0.68 eV off (root mean square), where 0.5 was allowed and predicting no change gives 0.70. A change of insulator was 0.69 eV off for electrons, against 0.64, and 0.87 for holes, against 0.92. Without silica, both were about twice as far off as predicting no change. Against internal photoemission, the conduction edges of insulators other than silica lay 0.5 eV too low on silicon, on average, and 0.5 eV too high on germanium. Barriers for holes were 0.7 eV too high on average, and Al₂O₃'s and HfO₂'s on silicon 0.9 to 2.3 eV too high. Nine of the alloy channels weren't compared, SiGe among them. The channel's gap, which the barrier for electrons subtracts, is unchecked, as are the density, the permittivity and the bonds.", "properties": {}}, "caveats": ["By our own rule, a cell is partly crystallised if its cations' strongest Bragg peak is over half a perfect crystal's. Glassy ones have 0.15 to 0.4 of it, and some lie between.", "The hybrid's gaps of these glasses can miss those of real films by about 2 eV either way. Silica's is 9.9 eV against a measured 8.9 (Afanas'ev and Stesmans, 2000)."], "quench_ps": 13.8, "partly_crystallised": false, "density_g_cm3": 3.399, "optical_permittivity_zz": 4.551, "gap_ev": {"r2scan": 3.39, "hse06": 4.462, "dielectric_dependent_pbe0": 4.935, "dielectric_dependent_pbe0_with_vibrations": 4.883}, "cations": {"Sc": {"anions_around": 6.5, "median_bond_angstrom": 2.145}, "Ti": {"anions_around": 5.219, "median_bond_angstrom": 1.904}}, "largest_force_left_ev_angstrom": 0.053, "structure_from_learned_potential": {"lattice_angstrom": [[11.178, 0.0, 0.0], [0.0, 11.178, 0.0], [0.0, 0.0, 11.178]], "sites_fractional": [["O", 0.3811, 0.3222, 0.2405], ["O", 0.5507, 0.9894, 0.8121], ["O", 0.4262, 0.1276, 0.1097], ["O", 0.8601, 0.8179, 0.7605], ["O", 0.8997, 0.5581, 0.6465], ["O", 0.1456, 0.465, 0.5845], ["Ti", 0.6798, 0.564, 0.954], ["Ti", 0.0689, 0.6232, 0.2423], ["Ti", 0.6495, 0.8307, 0.5123], ["Ti", 0.0498, 0.5351, 0.6947], ["Ti", 0.4543, 0.0534, 0.9615], ["Ti", 0.1465, 0.0962, 0.6538], ["Ti", 0.6171, 0.0928, 0.4351], ["O", 0.991, 0.9787, 0.914], ["O", 0.5224, 0.9289, 0.0526], ["O", 0.4788, 0.437, 0.5273], ["Ti", 0.3267, 0.4538, 0.6046], ["O", 0.0276, 0.4969, 0.3421], ["O", 0.6419, 0.5805, 0.6202], ["Ti", 0.695, 0.2613, 0.2132], ["O", 0.6183, 0.7841, 0.1851], ["O", 0.5684, 0.7072, 0.4368], ["Ti", 0.4688, 0.367, 0.8562], ["Sc", 0.853, 0.0819, 0.9969], ["O", 0.9378, 0.3338, 0.4629], ["O", 0.3923, 0.3853, 0.0043], ["O", 0.0291, 0.9815, 0.667], ["O", 0.1645, 0.8496, 0.8651], ["O", 0.7612, 0.4309, 0.9286], ["Ti", 0.01, 0.8702, 0.7799], ["Ti", 0.4296, 0.9702, 0.6661], ["Ti", 0.7874, 0.2991, 0.8305], ["O", 0.7945, 0.7517, 0.5253], ["Ti", 0.7808, 0.6693, 0.6638], ["O", 0.5775, 0.0243, 0.2806], ["O", 0.7979, 0.8935, 0.2345], ["O", 0.3459, 0.6037, 0.6623], ["O", 0.5197, 0.4802, 0.3196], ["Ti", 0.7959, 0.2766, 0.5331], ["O", 0.6025, 0.3519, 0.1239], ["O", 0.2812, 0.6172, 0.8967], ["O", 0.733, 0.4147, 0.4755], ["O", 0.0555, 0.4303, 0.8196], ["Ti", 0.077, 0.2894, 0.9017], ["O", 0.1215, 0.2032, 0.5346], ["O", 0.3048, 0.0205, 0.924], ["O", 0.0962, 0.6967, 0.7186], ["Sc", 0.5145, 0.66, 0.7397], ["O", 0.537, 0.5161, 0.8543], ["O", 0.2832, 0.3618, 0.4516], ["Sc", 0.6888, 0.8521, 0.8486], ["O", 0.3593, 0.9147, 0.301], ["O", 0.3437, 0.7635, 0.0968], ["Ti", 0.1487, 0.9905, 0.9795], ["O", 0.55, 0.7471, 0.912], ["O", 0.1451, 0.9271, 0.1303], ["O", 0.0998, 0.5946, 0.0849], ["O", 0.8252, 0.3644, 0.2351], ["O", 0.7103, 0.1223, 0.1182], ["O", 0.749, 0.5856, 0.3352], ["Ti", 0.5924, 0.1542, 0.749], ["O", 0.3167, 0.5316, 0.1627], ["O", 0.7741, 0.6364, 0.0776], ["O", 0.0926, 0.2631, 0.2914], ["O", 0.2507, 0.1157, 0.2446], ["O", 0.7902, 0.1597, 0.3809], ["Ti", 0.4407, 0.3285, 0.3921], ["Ti", 0.234, 0.5228, 0.0284], ["Ti", 0.1119, 0.3326, 0.439], ["Ti", 0.4713, 0.4564, 0.1586], ["O", 0.6009, 0.2567, 0.35], ["O", 0.4342, 0.1508, 0.4168], ["Ti", 0.4062, 0.0682, 0.2753], ["Ti", 0.2517, 0.7278, 0.7857], ["O", 0.0209, 0.0196, 0.3622], ["Ti", 0.8634, 0.4535, 0.3581], ["O", 0.183, 0.7217, 0.3034], ["Ti", 0.0825, 0.1095, 0.234], ["O", 0.6237, 0.3179, 0.7702], ["O", 0.9375, 0.7093, 0.2451], ["O", 0.629, 0.8011, 0.6768], ["Ti", 0.5024, 0.7518, 0.0675], ["O", 0.7434, 0.1381, 0.8486], ["O", 0.1683, 0.3662, 0.0194], ["Ti", 0.6641, 0.9535, 0.1437], ["O", 0.6725, 0.1649, 0.5849], ["O", 0.453, 0.133, 0.6711], ["O", 0.353, 0.3705, 0.7421], ["O", 0.9269, 0.0886, 0.1741], ["O", 0.543, 0.5853, 0.0798], ["O", 0.753, 0.9284, 0.998], ["O", 0.4938, 0.199, 0.8941], ["Ti", 0.6082, 0.5498, 0.4512], ["O", 0.1408, 0.1801, 0.796], ["O", 0.8543, 0.3008, 0.683], ["O", 0.526, 0.9581, 0.531], ["Ti", 0.2553, 0.8318, 0.2129], ["Ti", 0.8647, 0.0178, 0.327], ["Sc", 0.2849, 0.2469, 0.1085], ["O", 0.9232, 0.2477, 0.935], ["O", 0.3862, 0.8126, 0.739], ["O", 0.1296, 0.145, 0.0452], ["O", 0.2725, 0.9989, 0.6299], ["O", 0.7317, 0.6569, 0.8312], ["O", 0.7338, 0.9624, 0.4459], ["Ti", 0.7745, 0.7077, 0.2171]]}, "structure_after_r2scan": {"lattice_angstrom": [[11.26, 0.085, -0.011], [0.085, 11.213, 0.021], [-0.011, 0.021, 10.956]], "sites_fractional": [["O", 0.3812, 0.3222, 0.2395], ["O", 0.5521, 0.9891, 0.8107], ["O", 0.4243, 0.1255, 0.1116], ["O", 0.8591, 0.8175, 0.7569], ["O", 0.9011, 0.558, 0.638], ["O", 0.1445, 0.467, 0.583], ["Ti", 0.6788, 0.5657, 0.9549], ["Ti", 0.0723, 0.6224, 0.245], ["Ti", 0.6459, 0.8302, 0.5072], ["Ti", 0.0485, 0.5367, 0.6943], ["Ti", 0.454, 0.053, 0.9612], ["Ti", 0.1436, 0.0946, 0.6526], ["Ti", 0.6192, 0.0929, 0.4378], ["O", 0.9912, 0.9779, 0.913], ["O", 0.5239, 0.9282, 0.0529], ["O", 0.4771, 0.4377, 0.5299], ["Ti", 0.3254, 0.4561, 0.6032], ["O", 0.0319, 0.4926, 0.3415], ["O", 0.6443, 0.5787, 0.6203], ["Ti", 0.6954, 0.264, 0.2107], ["O", 0.6195, 0.7857, 0.191], ["O", 0.5628, 0.7057, 0.4367], ["Ti", 0.4696, 0.3686, 0.8557], ["Sc", 0.8533, 0.0798, 0.9962], ["O", 0.9386, 0.3354, 0.4634], ["O", 0.3899, 0.387, 0.0041], ["O", 0.0289, 0.9789, 0.6622], ["O", 0.1654, 0.8528, 0.8599], ["O", 0.7601, 0.4318, 0.9299], ["Ti", 0.009, 0.8691, 0.7779], ["Ti", 0.4289, 0.9738, 0.6665], ["Ti", 0.7851, 0.2993, 0.8323], ["O", 0.7904, 0.7493, 0.5163], ["Ti", 0.782, 0.6695, 0.6604], ["O", 0.5761, 0.0235, 0.281], ["O", 0.8, 0.892, 0.236], ["O", 0.3437, 0.6067, 0.6604], ["O", 0.5208, 0.4758, 0.319], ["Ti", 0.7976, 0.2766, 0.5306], ["O", 0.6013, 0.3513, 0.1172], ["O", 0.2798, 0.6201, 0.8962], ["O", 0.7331, 0.4135, 0.4725], ["O", 0.0528, 0.4298, 0.8206], ["Ti", 0.0732, 0.2879, 0.9046], ["O", 0.1212, 0.2047, 0.5338], ["O", 0.3058, 0.0215, 0.9215], ["O", 0.0947, 0.6963, 0.7181], ["Sc", 0.5136, 0.6608, 0.7373], ["O", 0.5364, 0.5175, 0.8533], ["O", 0.2834, 0.3623, 0.4514], ["Sc", 0.6906, 0.8501, 0.8473], ["O", 0.3601, 0.9127, 0.3089], ["O", 0.3472, 0.7653, 0.0996], ["Ti", 0.15, 0.9909, 0.9763], ["O", 0.5538, 0.745, 0.912], ["O", 0.149, 0.927, 0.13], ["O", 0.0992, 0.595, 0.0841], ["O", 0.8258, 0.3652, 0.2336], ["O", 0.7125, 0.1211, 0.1219], ["O", 0.7463, 0.5843, 0.3346], ["Ti", 0.5928, 0.1551, 0.7497], ["O", 0.316, 0.5344, 0.1625], ["O", 0.7734, 0.6401, 0.0776], ["O", 0.0933, 0.2643, 0.288], ["O", 0.2509, 0.1139, 0.248], ["O", 0.7926, 0.1596, 0.3834], ["Ti", 0.4424, 0.328, 0.3937], ["Ti", 0.2328, 0.5213, 0.0265], ["Ti", 0.1126, 0.3362, 0.438], ["Ti", 0.4687, 0.4556, 0.1565], ["O", 0.6017, 0.2549, 0.3483], ["O", 0.4358, 0.1524, 0.4201], ["Ti", 0.4059, 0.0656, 0.2801], ["Ti", 0.2525, 0.7286, 0.7802], ["O", 0.0219, 0.0206, 0.3669], ["Ti", 0.8654, 0.4555, 0.3564], ["O", 0.1843, 0.7206, 0.3075], ["Ti", 0.0839, 0.1104, 0.2355], ["O", 0.6219, 0.3189, 0.7706], ["O", 0.9382, 0.7039, 0.251], ["O", 0.6298, 0.7989, 0.674], ["Ti", 0.5049, 0.7522, 0.0708], ["O", 0.7415, 0.1387, 0.8502], ["O", 0.1683, 0.365, 0.0202], ["Ti", 0.6645, 0.9527, 0.1457], ["O", 0.671, 0.168, 0.5861], ["O", 0.4515, 0.1344, 0.6724], ["O", 0.3504, 0.3724, 0.7432], ["O", 0.9295, 0.0852, 0.1742], ["O", 0.543, 0.5859, 0.083], ["O", 0.7537, 0.9289, 0.9976], ["O", 0.4933, 0.1998, 0.8958], ["Ti", 0.6082, 0.5491, 0.4507], ["O", 0.1356, 0.1756, 0.7982], ["O", 0.8544, 0.2992, 0.6846], ["O", 0.5264, 0.9601, 0.5302], ["Ti", 0.2576, 0.8311, 0.2181], ["Ti", 0.8675, 0.0184, 0.327], ["Sc", 0.2833, 0.2448, 0.1096], ["O", 0.9205, 0.247, 0.938], ["O", 0.3874, 0.813, 0.7383], ["O", 0.1282, 0.145, 0.0463], ["O", 0.2718, 0.0011, 0.6285], ["O", 0.7346, 0.6557, 0.8302], ["O", 0.7332, 0.9636, 0.4478], ["Ti", 0.7761, 0.7093, 0.2203]]}, "run_times": ["r²SCAN and HSE06 on the channel's crystal in our DFT code (8 atoms): 44 s on 16 vCPUs (Intel Xeon).", "melt and quench of the insulator on the channel with PET-MAD, 10 runs (231 atoms): 574 to 2,072 s each on 16 vCPUs (AMD EPYC, Intel Xeon).", "r²SCAN relaxation of the stack in our DFT code, 10 runs (231 atoms): 263 to 1,031 s each on 16 vCPUs (AMD EPYC, Intel Xeon).", "melt, quench and vibrations of the glass with PET-MAD, on its energy's gradient, 6 runs (106 atoms): 3,785 to 3,989 s each on 4 vCPUs (AMD EPYC).", "r²SCAN relaxation of the glass in our DFT code, 6 runs (106 atoms): 157 to 917 s each on 16 vCPUs (AMD EPYC, Intel Xeon).", "levels of the glass in our DFT code, once with HSE06 and twice with dielectric-dependent PBE0, 6 runs (106 atoms): 268 to 999 s each on 16 vCPUs (AMD EPYC, Intel Xeon)."]}